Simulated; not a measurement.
{"formula": "LaCoNi2", "space_group": "R3m", "property": "plasma frequency and Fermi velocity", "method": {"name": "r²SCAN", "program": "The DFT code and BoltzTraP2 26.3.1", "known_error": "In our tests on 28 metals, its plasma frequencies missed the measured ones by 13% in the median and were mostly too high, most of all in the magnets Fe and FeSn, at 1.7 and 2.6 times the measured."}, "notes": ["BoltzTraP2 interpolated the bands from 366 irreducible k-points. The sums over the Fermi surface are at 300 K, without spin–orbit coupling. The plasma frequency is Drude's, unscreened. All electrons are taken to have one mean free path λ, which isn't calculated. Correlations that make electrons heavier are left out.", "These are the figures of the magnetic order that is given, and can change much with that order.", "The remaining notes are on the crystal's structure and ground state.", "r²SCAN puts the magnetic metals Cr, Fe and Co too low in energy beside many of their compounds, so one that has been made can seem unstable, most of all where that element is among its competing phases.", "r²SCAN can give a metal moments that are too large, or that the real one lacks, and can choose the wrong order."], "caution": "The crystal's structure or ground state is in some doubt; see the notes after the results.", "values": {"plasma_frequency_eV": 3.45, "rms_fermi_velocity_1e5_m_per_s": 4.03, "resistivity_times_mean_free_path_1e-16_ohm_m2": 19.8, "lowest_plasma_frequency_eV": 2.15, "highest_plasma_frequency_eV": 3.94, "resistivity_times_mean_free_path_along_best_axis_1e-16_ohm_m2": 15.7, "resistivity_times_mean_free_path_along_worst_axis_1e-16_ohm_m2": 41.3, "spin_polarisation_of_current_percent": 85}, "structure": {"cell": {"a": 4.084, "c": 14.601}, "sites": [["La", "3a", 0, 0, 0], ["Co", "3a", 0, 0, 0.1842], ["Ni", "3a", 0, 0, 0.5055], ["Ni", "3a", 0, 0, 0.8112]], "relaxed_in": "r²SCAN", "starting_structure": "a calculated one from the Alexandria database"}, "ground_state": {"method": "r²SCAN", "program": "dft", "energy_above_hull_meV_per_atom": 96, "magnetic_order": "ferromagnetic", "kind_of_order_is_decided_in_this_method": false}, "notes_on_the_results": {"notes": ["The plasma frequency is 3.94 eV in the ab plane and 2.15 along c, with a root mean square of 3.45.", "The resistivity times λ is 15.7 × 10⁻¹⁶ Ω m² in the ab plane and 41.3 along c, with a harmonic mean of 19.8.", "The mean plasma frequency is 3.32 eV for the majority spin and 0.93 eV for the minority spin, which add in squares. In these sums the two spins have 0.27 and 0.23 states per eV and atom, with root-mean-square velocities of 5.26 and 1.61 × 10⁵ m/s. With one relaxation time, the current's spin polarisation is 85%, in favour of the majority spin.", "The remaining notes are on the crystal's structure and ground state.", "The magnetic order is undecided, since the lowest states are too close to rank with confidence."]}, "run_times": {"this_property": ["r²SCAN single point with band energies, 3 runs (4 atoms, 4,000 k-points, spin-polarised): from 17 s (bands at 320 k-points) to 30 s (bands at 144 k-points) on 16 vCPUs, summing to 66 s.", "BoltzTraP2, band interpolation and Boltzmann transport, 2 runs (4 atoms): 9 s (9 bands, 144 irreducible k-points) and 9 s (8 bands, 366 irreducible k-points) on 4 vCPUs (Intel Xeon).", "Together these used 19 vCPU-minutes."]}}